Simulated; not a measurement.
{"formula": "Hf4NiGe", "space_group": "I422", "property": "Bader charges", "method": {"name": "r²SCAN, with Bader's analysis of the density", "program": "our DFT code", "known_error": "In our tests on over 100 crystals, our DFT code's and VASP's mean charges of an element differed by 0.01 e in the median, and by about 0.3 e at most, in perchlorates, where our DFT code's match a calculation with all the electrons."}, "notes": ["A Bader charge is not an oxidation state: in a salt it's usually smaller, and in an alloy it also counts how the atoms share the space.", "Our own script averages the atoms' charges, and gives any maximum of the density on a bond between two like atoms of a non-metal or metalloid to those atoms.", "Electrons between the atoms, as in an electride, count as an atom's unless the density has a maximum there.", "The values leave out spin–orbit coupling."], "structure": {"cell": {"a": 6.476, "c": 5.315}, "sites": [["Hf", "8j", 0.3406, 0.8406, 0.25], ["Ni", "2a", 0, 0, 0], ["Ge", "2b", 0, 0, 0.5]], "relaxed_in": "r²SCAN", "starting_structure": "a calculated one from the Alexandria database"}, "values": {"mean_charges_e": {"Hf": 0.8, "Ni": -1.46, "Ge": -1.74}, "mean_basin_volumes_Å3": {"Hf": 18.1, "Ni": 18.0, "Ge": 21.2}}, "ground_state": {"method": "r²SCAN", "program": "our DFT code", "energy_above_hull_meV_per_atom": 54, "magnetic_order": "none"}, "run_times": {"this_property": ["Our DFT code, r²SCAN single point with Bader charges (6 atoms, 768 k-points): 41 s on 4 vCPUs (AMD EPYC)."]}}